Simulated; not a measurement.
{"formula": "C24H36CoN2O8", "space_group": "P1", "property": "electric field gradients and quadrupole couplings", "method": {"name": "r²SCAN+rVV10", "program": "dft", "known_error": "In our tests on 74 crystals, none a known magnet or with a U, 83 quadrupole couplings lay typically 10% from the measured ones, but small ones can be far off, and in four salts with nearly degenerate d orbitals Fe's Mössbauer splittings were mostly 1.6 to 3 times too large."}, "notes": ["The gradients are for atoms at rest. Vzz is the tensor's principal value of largest size. A coupling is the size of eQVzz/h, for the isotope's tabulated quadrupole moment Q (Stone, IAEA, INDC(NDS)-0833, 2021). A site's number counts its element's sites in the structure's order.", "The gradients are those of the magnetic state, whose order, uneven filling of the orbitals or slight distortion can give a site a gradient or an asymmetry that the structure's symmetry forbids. Where it makes a site's atoms differ, the largest is given. An NQR line leaves out the hyperfine field of that order, which would split it.", "Our tests had no ²H, and no ¹⁴N in a molecule. Where water or a CH₃, NH₃ or NH₄ group turns, a measured coupling is an average, and can be far smaller.", "The remaining notes are on the crystal's structure and ground state.", "Without a U, the gap in r²SCAN+rVV10 of a compound with moments on an open d shell can be several times too narrow.", "r²SCAN+rVV10 can choose the wrong magnetic order, or give one to a crystal that really has none."], "caution": "Some of these results are doubtful; see the notes after them.", "values": {"sites": {"N1": {"Vzz_1e21_V_per_m2": -8.9, "asymmetry": 0.05, "isotope": "14N", "quadrupole_coupling_size_MHz": 4.4, "highest_NQR_line_MHz": 3.36}, "N2": {"Vzz_1e21_V_per_m2": -9.05, "asymmetry": 0.05, "isotope": "14N", "quadrupole_coupling_size_MHz": 4.47, "highest_NQR_line_MHz": 3.41}, "H1": {"Vzz_1e21_V_per_m2": 2.53, "asymmetry": 0.04, "isotope": "2H", "quadrupole_coupling_size_MHz": 0.175, "highest_NQR_line_MHz": 0.133}, "H2": {"Vzz_1e21_V_per_m2": 2.74, "asymmetry": 0.08, "isotope": "2H", "quadrupole_coupling_size_MHz": 0.189, "highest_NQR_line_MHz": 0.146}, "H3": {"Vzz_1e21_V_per_m2": 2.56, "asymmetry": 0.05, "isotope": "2H", "quadrupole_coupling_size_MHz": 0.177, "highest_NQR_line_MHz": 0.135}, "H4": {"Vzz_1e21_V_per_m2": 2.77, "asymmetry": 0.07, "isotope": "2H", "quadrupole_coupling_size_MHz": 0.191, "highest_NQR_line_MHz": 0.147}, "H5": {"Vzz_1e21_V_per_m2": 2.74, "asymmetry": 0.07, "isotope": "2H", "quadrupole_coupling_size_MHz": 0.189, "highest_NQR_line_MHz": 0.145}, "H6": {"Vzz_1e21_V_per_m2": 2.82, "asymmetry": 0.03, "isotope": "2H", "quadrupole_coupling_size_MHz": 0.195, "highest_NQR_line_MHz": 0.148}, "H7": {"Vzz_1e21_V_per_m2": 2.62, "asymmetry": 0.08, "isotope": "2H", "quadrupole_coupling_size_MHz": 0.181, "highest_NQR_line_MHz": 0.139}, "H8": {"Vzz_1e21_V_per_m2": 2.85, "asymmetry": 0.06, "isotope": "2H", "quadrupole_coupling_size_MHz": 0.197, "highest_NQR_line_MHz": 0.151}, "H9": {"Vzz_1e21_V_per_m2": 2.79, "asymmetry": 0.01, "isotope": "2H", "quadrupole_coupling_size_MHz": 0.193, "highest_NQR_line_MHz": 0.145}, "H10": {"Vzz_1e21_V_per_m2": 2.85, "asymmetry": 0.03, "isotope": "2H", "quadrupole_coupling_size_MHz": 0.197, "highest_NQR_line_MHz": 0.149}, "H11": {"Vzz_1e21_V_per_m2": 3.16, "asymmetry": 0.16, "isotope": "2H", "quadrupole_coupling_size_MHz": 0.218, "highest_NQR_line_MHz": 0.172}, "H12": {"Vzz_1e21_V_per_m2": 2.8, "asymmetry": 0.03, "isotope": "2H", "quadrupole_coupling_size_MHz": 0.194, "highest_NQR_line_MHz": 0.147}, "H13": {"Vzz_1e21_V_per_m2": 2.74, "asymmetry": 0.02, "isotope": "2H", "quadrupole_coupling_size_MHz": 0.19, "highest_NQR_line_MHz": 0.143}, "H14": {"Vzz_1e21_V_per_m2": 2.76, "asymmetry": 0.09, "isotope": "2H", "quadrupole_coupling_size_MHz": 0.191, "highest_NQR_line_MHz": 0.147}, "H15": {"Vzz_1e21_V_per_m2": 2.83, "asymmetry": 0.03, "isotope": "2H", "quadrupole_coupling_size_MHz": 0.195, "highest_NQR_line_MHz": 0.148}, "H16": {"Vzz_1e21_V_per_m2": 2.62, "asymmetry": 0.09, "isotope": "2H", "quadrupole_coupling_size_MHz": 0.181, "highest_NQR_line_MHz": 0.139}, "H17": {"Vzz_1e21_V_per_m2": 2.86, "asymmetry": 0.06, "isotope": "2H", "quadrupole_coupling_size_MHz": 0.198, "highest_NQR_line_MHz": 0.151}, "H18": {"Vzz_1e21_V_per_m2": 2.67, "asymmetry": 0.07, "isotope": "2H", "quadrupole_coupling_size_MHz": 0.185, "highest_NQR_line_MHz": 0.142}, "H19": {"Vzz_1e21_V_per_m2": 4.27, "asymmetry": 0.1, "isotope": "2H", "quadrupole_coupling_size_MHz": 0.295, "highest_NQR_line_MHz": 0.229}, "H20": {"Vzz_1e21_V_per_m2": 2.85, "asymmetry": 0.06, "isotope": "2H", "quadrupole_coupling_size_MHz": 0.197, "highest_NQR_line_MHz": 0.151}, "H21": {"Vzz_1e21_V_per_m2": 3.68, "asymmetry": 0.12, "isotope": "2H", "quadrupole_coupling_size_MHz": 0.254, "highest_NQR_line_MHz": 0.198}, "H22": {"Vzz_1e21_V_per_m2": 2.83, "asymmetry": 0.05, "isotope": "2H", "quadrupole_coupling_size_MHz": 0.196, "highest_NQR_line_MHz": 0.149}, "H23": {"Vzz_1e21_V_per_m2": 3.74, "asymmetry": 0.12, "isotope": "2H", "quadrupole_coupling_size_MHz": 0.258, "highest_NQR_line_MHz": 0.201}, "H24": {"Vzz_1e21_V_per_m2": 3.56, "asymmetry": 0.14, "isotope": "2H", "quadrupole_coupling_size_MHz": 0.246, "highest_NQR_line_MHz": 0.193}, "H25": {"Vzz_1e21_V_per_m2": 2.65, "asymmetry": 0.09, "isotope": "2H", "quadrupole_coupling_size_MHz": 0.183, "highest_NQR_line_MHz": 0.141}, "H26": {"Vzz_1e21_V_per_m2": 2.66, "asymmetry": 0.07, "isotope": "2H", "quadrupole_coupling_size_MHz": 0.184, "highest_NQR_line_MHz": 0.141}, "H27": {"Vzz_1e21_V_per_m2": 2.65, "asymmetry": 0.07, "isotope": "2H", "quadrupole_coupling_size_MHz": 0.183, "highest_NQR_line_MHz": 0.141}, "H28": {"Vzz_1e21_V_per_m2": 2.9, "asymmetry": 0.06, "isotope": "2H", "quadrupole_coupling_size_MHz": 0.201, "highest_NQR_line_MHz": 0.153}, "H29": {"Vzz_1e21_V_per_m2": 2.52, "asymmetry": 0.19, "isotope": "2H", "quadrupole_coupling_size_MHz": 0.174, "highest_NQR_line_MHz": 0.139}, "H30": {"Vzz_1e21_V_per_m2": 2.54, "asymmetry": 0.03, "isotope": "2H", "quadrupole_coupling_size_MHz": 0.176, "highest_NQR_line_MHz": 0.133}, "H31": {"Vzz_1e21_V_per_m2": 2.87, "asymmetry": 0.08, "isotope": "2H", "quadrupole_coupling_size_MHz": 0.198, "highest_NQR_line_MHz": 0.152}, "H32": {"Vzz_1e21_V_per_m2": 2.74, "asymmetry": 0.06, "isotope": "2H", "quadrupole_coupling_size_MHz": 0.189, "highest_NQR_line_MHz": 0.144}, "H33": {"Vzz_1e21_V_per_m2": 2.67, "asymmetry": 0.04, "isotope": "2H", "quadrupole_coupling_size_MHz": 0.185, "highest_NQR_line_MHz": 0.14}, "H34": {"Vzz_1e21_V_per_m2": 2.84, "asymmetry": 0.05, "isotope": "2H", "quadrupole_coupling_size_MHz": 0.196, "highest_NQR_line_MHz": 0.15}, "H35": {"Vzz_1e21_V_per_m2": 2.71, "asymmetry": 0.08, "isotope": "2H", "quadrupole_coupling_size_MHz": 0.187, "highest_NQR_line_MHz": 0.144}, "H36": {"Vzz_1e21_V_per_m2": 2.64, "asymmetry": 0.07, "isotope": "2H", "quadrupole_coupling_size_MHz": 0.183, "highest_NQR_line_MHz": 0.14}, "Co": {"Vzz_1e21_V_per_m2": -13.3, "asymmetry": 0.75, "Vzz_axis": "at 73° to its shortest bond (to O)", "isotope": "59Co", "quadrupole_coupling_size_MHz": 135, "highest_NQR_line_MHz": 27.1}, "C1": {"Vzz_1e21_V_per_m2": 2.61, "asymmetry": 0.26}, "C2": {"Vzz_1e21_V_per_m2": 3.01, "asymmetry": 0.16}, "C3": {"Vzz_1e21_V_per_m2": 3.24, "asymmetry": 0.05}, "C4": {"Vzz_1e21_V_per_m2": 2.65, "asymmetry": 0.31}, "C5": {"Vzz_1e21_V_per_m2": 3.86, "asymmetry": 0.16}, "C6": {"Vzz_1e21_V_per_m2": 2.43, "asymmetry": 0.59}, "C7": {"Vzz_1e21_V_per_m2": 2.77, "asymmetry": 0.35}, "C8": {"Vzz_1e21_V_per_m2": 2.79, "asymmetry": 0.02}, "C9": {"Vzz_1e21_V_per_m2": 3.18, "asymmetry": 0.03}, "C10": {"Vzz_1e21_V_per_m2": 0.84, "asymmetry": 0.33}, "C11": {"Vzz_1e21_V_per_m2": 1.0, "asymmetry": 0.27}, "C12": {"Vzz_1e21_V_per_m2": 2.83, "asymmetry": 0.12}, "C13": {"Vzz_1e21_V_per_m2": 3.04, "asymmetry": 0.16}, "C14": {"Vzz_1e21_V_per_m2": 2.55, "asymmetry": 0.51}, "C15": {"Vzz_1e21_V_per_m2": 3.95, "asymmetry": 0.34}, "C16": {"Vzz_1e21_V_per_m2": 2.87, "asymmetry": 0.18}, "C17": {"Vzz_1e21_V_per_m2": 3.13, "asymmetry": 0.04}, "C18": {"Vzz_1e21_V_per_m2": 3.93, "asymmetry": 0.37}, "C19": {"Vzz_1e21_V_per_m2": 3.13, "asymmetry": 0.08}, "C20": {"Vzz_1e21_V_per_m2": 2.49, "asymmetry": 0.39}, "C21": {"Vzz_1e21_V_per_m2": 2.96, "asymmetry": 0.2}, "C22": {"Vzz_1e21_V_per_m2": 2.59, "asymmetry": 0.47}, "C23": {"Vzz_1e21_V_per_m2": 3.14, "asymmetry": 0.07}, "C24": {"Vzz_1e21_V_per_m2": 3.76, "asymmetry": 0.14}, "O1": {"Vzz_1e21_V_per_m2": -15.3, "asymmetry": 0.95, "isotope": "17O", "quadrupole_coupling_size_MHz": 9.47, "highest_NQR_line_MHz": 2.53}, "O2": {"Vzz_1e21_V_per_m2": -10.6, "asymmetry": 0.82, "isotope": "17O", "quadrupole_coupling_size_MHz": 6.59, "highest_NQR_line_MHz": 1.8}, "O3": {"Vzz_1e21_V_per_m2": -12.9, "asymmetry": 0.52, "isotope": "17O", "quadrupole_coupling_size_MHz": 7.96, "highest_NQR_line_MHz": 2.28}, "O4": {"Vzz_1e21_V_per_m2": -14.5, "asymmetry": 0.83, "isotope": "17O", "quadrupole_coupling_size_MHz": 8.96, "highest_NQR_line_MHz": 2.43}, "O5": {"Vzz_1e21_V_per_m2": -12.0, "asymmetry": 0.62, "isotope": "17O", "quadrupole_coupling_size_MHz": 7.43, "highest_NQR_line_MHz": 2.09}, "O6": {"Vzz_1e21_V_per_m2": -13.7, "asymmetry": 0.85, "isotope": "17O", "quadrupole_coupling_size_MHz": 8.48, "highest_NQR_line_MHz": 2.3}, "O7": {"Vzz_1e21_V_per_m2": -10.1, "asymmetry": 0.95, "isotope": "17O", "quadrupole_coupling_size_MHz": 6.22, "highest_NQR_line_MHz": 1.66}, "O8": {"Vzz_1e21_V_per_m2": -14.6, "asymmetry": 0.96, "isotope": "17O", "quadrupole_coupling_size_MHz": 9.06, "highest_NQR_line_MHz": 2.41}}}, "structure": {"cell": {"a": 7.092, "b": 8.573, "c": 10.73, "alpha": 71.39, "beta": 82.98, "gamma": 84.19}, "sites": [["N", "1a", -0.0113, -0.01, 0.0011], ["N", "1a", 0.2446, 0.439, 0.7559], ["H", "1a", -0.011, 0.8551, 0.2046], ["H", "1a", 0.0523, 0.6203, 0.8032], ["H", "1a", 0.1815, 0.6285, 0.5798], ["H", "1a", 0.168, 0.8456, 0.9038], ["H", "1a", 0.2157, 0.5231, 0.9214], ["H", "1a", 0.248, 0.4673, 0.4269], ["H", "1a", 0.2938, 0.6732, 0.7697], ["H", "1a", 0.287, 0.9491, 0.6631], ["H", "1a", 0.2948, 0.2845, 0.5554], ["H", "1a", 0.2671, 0.7283, 0.1084], ["H", "1a", 0.3376, 0.195, 0.0709], ["H", "1a", 0.3416, 0.8317, 0.2092], ["H", "1a", 0.3696, 0.92, 0.0344], ["H", "1a", 0.4403, 0.1364, 0.2474], ["H", "1a", 0.4493, 0.4483, 0.5108], ["H", "1a", 0.4918, 0.397, 0.8508], ["H", "1a", 0.5226, 0.063, 0.4765], ["H", "1a", 0.5373, 0.4677, 0.678], ["H", "1a", 0.5442, 0.5207, 0.0208], ["H", "1a", 0.5822, 0.8152, 0.3434], ["H", "1a", 0.6338, 0.7511, 0.8161], ["H", "1a", 0.6342, 0.6529, 0.1839], ["H", "1a", 0.6408, 0.9352, 0.7314], ["H", "1a", 0.7423, 0.5133, 0.958], ["H", "1a", 0.7066, 0.9958, 0.9577], ["H", "1a", 0.7275, 0.9569, 0.1266], ["H", "1a", 0.7373, 0.7181, 0.5505], ["H", "1a", 0.8299, 0.3909, 0.2391], ["H", "1a", 0.8469, 0.235, 0.7067], ["H", "1a", 0.8905, 0.5066, 0.7054], ["H", "1a", 0.8787, 0.975, 0.392], ["H", "1a", 0.9598, 0.9033, 0.6199], ["H", "1a", 0.9483, 0.1548, 0.1693], ["H", "1a", 0.9822, 0.2911, 0.449], ["H", "1a", 0.9402, 0.9047, 0.8461], ["H", "1a", 0.9633, 0.745, 0.9979], ["Co", "1a", 0.1058, 0.2182, 0.8755], ["C", "1a", 0.0211, 0.9929, 0.4101], ["C", "1a", 0.0174, 0.8625, 0.9341], ["C", "1a", 0.0673, 0.9524, 0.5393], ["C", "1a", 0.0816, 0.9383, 0.1277], ["C", "1a", 0.0917, 0.0951, 0.1669], ["C", "1a", 0.154, 0.0583, 0.3033], ["C", "1a", 0.1796, 0.4937, 0.6189], ["C", "1a", 0.1996, 0.5724, 0.8158], ["C", "1a", 0.2488, 0.977, 0.5632], ["C", "1a", 0.277, 0.8499, 0.118], ["C", "1a", 0.3015, 0.4179, 0.5238], ["C", "1a", 0.3351, 0.0835, 0.3281], ["C", "1a", 0.3818, 0.0422, 0.4576], ["C", "1a", 0.4487, 0.388, 0.7591], ["C", "1a", 0.4872, 0.2076, 0.7664], ["C", "1a", 0.6735, 0.7022, 0.364], ["C", "1a", 0.6997, 0.6111, 0.276], ["C", "1a", 0.7295, 0.2105, 0.0077], ["C", "1a", 0.761, 0.6479, 0.4809], ["C", "1a", 0.7831, 0.0288, 0.0272], ["C", "1a", 0.8111, 0.463, 0.307], ["C", "1a", 0.8755, 0.501, 0.511], ["C", "1a", 0.8977, 0.4075, 0.4242], ["C", "1a", 0.972, 0.4474, 0.6368], ["O", "1a", 0.1993, 0.2107, 0.0632], ["O", "1a", 0.3529, 0.1135, 0.8174], ["O", "1a", 0.5661, 0.2499, 0.0506], ["O", "1a", 0.6442, 0.5935, 0.9771], ["O", "1a", 0.6492, 0.1562, 0.7293], ["O", "1a", 0.6567, 0.8234, 0.7257], ["O", "1a", 0.8514, 0.3141, 0.9456], ["O", "1a", 0.9789, 0.272, 0.6977]], "relaxed_in": "r²SCAN+rVV10", "starting_structure": "a measured one from the Crystallography Open Database"}, "ground_state": {"method": "r²SCAN+rVV10", "program": "dft", "energy_above_hull_meV_per_atom": 138, "magnetic_order": "ferromagnetic", "kind_of_order_is_decided_in_this_method": false}, "notes_on_the_results": {"notes": ["By Löwdin's projections, Co's d orbitals hold 7.30 electrons, and dxy + dx²−y² − (dxz + dyz)/2 − dz² is −0.40, with z along the axis of Vzz. These counts move charge from anions to cations, so they compare only between sites with like neighbours, and to about 0.03 electron. A positive imbalance makes Vzz more positive, but uneven p orbitals, which aren't counted, often outweigh it.", "Where the asymmetry is near 1, Vzz's sign and axis say little.", "The remaining notes are on the crystal's structure and ground state.", "Its volume ends 7% smaller than in the measured structure from which it began. The calculation leaves out thermal and zero-point expansion.", "The magnetic order is undecided, since the lowest states are too close to rank with confidence. The spins lie 7.1 Å or more apart and hardly couple, so they would be paramagnetic at all but the lowest temperatures."]}, "run_times": {"this_property": ["r²SCAN+rVV10 single point with electric field gradients (71 atoms, 72 k-points, spin-polarised): 3.8 min on 16 vCPUs (AMD EPYC).", "r²SCAN+rVV10 single point (71 atoms, 72 k-points, spin-polarised): 3.4 min on 16 vCPUs (AMD EPYC).", "Together these used 1.9 vCPU-hours."]}}